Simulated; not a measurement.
{"formula": "La6Bi3Sb2Se", "space_group": "C2/m", "property": "Mössbauer parameters", "of": {"nucleus": "121Sb"}, "method": {"name": "r²SCAN+rVV10", "program": "dft", "known_error": "In our tests its isomer shifts missed 16 measured ones by 0.5 mm/s on average, and its quadrupole couplings missed 83 measured ones of various elements, three of them Sb's, by 10% in the median."}, "notes": ["The parameters are for atoms at rest. Velocities are for the γ ray of 37.13 keV. The coupling is eQVzz, for the ground level's tabulated quadrupole moment Q of −543 mb (Stone, IAEA, INDC(NDS)-0833, 2021).", "The isomer shift is against InSb, from the density at the nucleus by a straight line that is fitted to the measured shifts of 16 sites. In our tests that line put InSb itself at +0.47 mm/s, and not at zero. How well it ranks similar crystals hasn't been tested.", "Spin–orbit coupling is left out, which can move the gradients at and beside Bi and Sb. In our tests it moved some heavy elements' by next to nothing, and Bi's in Bi₂Se₃ by over half."], "structure": {"cell": {"a": 20.048, "b": 4.602, "c": 9.21, "beta": 103.29}, "sites": [["La", "4i", 0.1633, 0, 0.5845], ["La", "4i", 0.1677, 0, 0.0812], ["La", "4i", 0.4998, 0, 0.2566], ["Bi", "2a", 0, 0, 0], ["Bi", "4i", 0.3329, 0, 0.6652], ["Sb", "4i", 0.3348, 0, 0.1688], ["Se", "2c", 0, 0, 0.5]], "relaxed_in": "r²SCAN+rVV10", "starting_structure": "a calculated one from the Alexandria database"}, "values": {"sites": {"Sb": {"isomer_shift_mm_per_s": 1.09, "quadrupole_coupling_mm_per_s": -0.5, "Vzz_1e21_V_per_m2": 1.15, "asymmetry": 0.73, "Vzz_axis": "at 33° to its shortest bond (to La)"}}}, "ground_state": {"method": "r²SCAN+rVV10", "program": "dft", "energy_above_hull_meV_per_atom": 7, "magnetic_order": "none"}, "notes_on_the_results": {"notes": ["By Löwdin's projections, Sb's valence shell holds 1.54 s and 3.91 p electrons, of which the p orbital along the axis of Vzz holds 1.30 electrons, and the two across it 1.30 each on average. These counts move charge from anions to cations, so they compare only between sites with like neighbours, and to about 0.03 electron. In our tests an imbalance of under 0.2 electron followed the gradient poorly. In a few test crystals an s electron was worth about −19 mm/s of shift, and a p electron +1."]}, "run_times": {"this_property": ["r²SCAN+rVV10 single point with electric field gradients, 2 runs (12 atoms): 22 s (240 k-points) and 38 s (525 k-points) on 16 vCPUs (AMD EPYC).", "r²SCAN+rVV10 single point (12 atoms, 240 k-points): 25 s on 16 vCPUs (AMD EPYC).", "Together these used 23 vCPU-minutes."]}}